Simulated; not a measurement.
{"series": "On CaF₂(111), one Ca atom takes one acac after another", "what_changes": "their number", "about": "These values are gathered from the members' own records, and the series may have further members that aren't given here. A pair of members is compared in the methods that have both. The methods disagree on it if two put it in opposite orders, each by more than any stated margin, and it's otherwise too close to tell if one is within that margin. Signs are counted likewise. A percentage is null where the mean size is within the margin. Agreement between methods doesn't show that they're right.", "quantities": [{"quantity": "the energy to take up the last ligand from its acid, in eV", "methods_and_checks": ["A model of a step in thermal atomic layer etching. Materials and reagents are varied systematically, so this pair needn't be a known or workable etch. Each value is the energy of its equation's right side less the left, so a large positive one is a very unfavourable step. What isn't in square brackets is a gas. Each gas is the one written molecule, though some would condense or form dimers, as those of Al and Ga do strongly. Plane-wave PAW DFT, with no zero-point terms. Learned potentials proposed the structures, r²SCAN+rVV10 converged them, and any other method is a single point on those. RPBE has no dispersion term, so can put a state that dispersion binds, as it does a large adsorbed molecule, far too high. This sort missed our check against the temperatures at which chlorosilanes and TiCl₄ begin to etch fluoride powders, which tests only an order. Over 17 cases, the energy of an atom's whole removal from one flat face in r²SCAN+rVV10 put 28 of 38 like pairs (74%) in the measured order, where the mark was 75% and chance gives 50%. Those cases rest on seven slabs, and no other ligand or sort of surface was tested. With two or more ligands on the atom, one search alone can miss a far lower form. "], "members": [{"member": "1", "note": "[surface] + Hacac → [Ca with 1 acac] + HF. acac is acetylacetonate.", "r²SCAN+rVV10": 0.5, "HSE06-D3(BJ)": 0.33, "rev-vdW-DF2": 0.57, "RPBE": 1.05, "ωB97M-V": 0.43}, {"member": "2", "note": "[Ca with 1 acac] + Hacac → [Ca with 2 acac] + HF. acac is acetylacetonate. Its own record lists a doubt.", "r²SCAN+rVV10": 0.36, "HSE06-D3(BJ)": 0.28, "rev-vdW-DF2": 0.5, "RPBE": 1.33, "ωB97M-V": 0.29}], "agreement": {"margin": 0.03, "all methods but RPBE": {"on_each_member's_sign": {"agree": 2, "disagree": 0}, "on_each_pair's_order": {"agree": 1, "disagree": 0}}, "all methods": {"on_each_member's_sign": {"agree": 2, "disagree": 0}, "on_each_pair's_order": {"agree": 0, "disagree": 1}}, "HSE06-D3(BJ) against r²SCAN+rVV10": {"on_each_member's_sign": {"agree": 2, "disagree": 0}, "on_each_pair's_order": {"agree": 1, "disagree": 0}, "mean_difference": -0.125, "mean_absolute_difference_as_percent_of_the_mean_size": 29.1, "mean_absolute_difference_in_changes_between_members_as_percent_of_their_mean_size": 64.3}, "rev-vdW-DF2 against r²SCAN+rVV10": {"on_each_member's_sign": {"agree": 2, "disagree": 0}, "on_each_pair's_order": {"agree": 1, "disagree": 0}, "mean_difference": 0.105, "mean_absolute_difference_as_percent_of_the_mean_size": 24.4, "mean_absolute_difference_in_changes_between_members_as_percent_of_their_mean_size": 50.0}, "ωB97M-V against r²SCAN+rVV10": {"on_each_member's_sign": {"agree": 2, "disagree": 0}, "on_each_pair's_order": {"agree": 1, "disagree": 0}, "mean_difference": -0.07, "mean_absolute_difference_as_percent_of_the_mean_size": 16.3, "mean_absolute_difference_in_changes_between_members_as_percent_of_their_mean_size": 0.0}, "RPBE against r²SCAN+rVV10": {"on_each_member's_sign": {"agree": 2, "disagree": 0}, "on_each_pair's_order": {"agree": 0, "disagree": 1}, "mean_difference": 0.76, "mean_absolute_difference_as_percent_of_the_mean_size": 176.7, "mean_absolute_difference_in_changes_between_members_as_percent_of_their_mean_size": 300.0}}}, {"quantity": "the energy for the atom to leave with its ligands, in eV", "methods_and_checks": ["A model of a step in thermal atomic layer etching. Materials and reagents are varied systematically, so this pair needn't be a known or workable etch. Each value is the energy of its equation's right side less the left, so a large positive one is a very unfavourable step. What isn't in square brackets is a gas. Each gas is the one written molecule, though some would condense or form dimers, as those of Al and Ga do strongly. Plane-wave PAW DFT, with no zero-point terms. Learned potentials proposed the structures, r²SCAN+rVV10 converged them, and any other method is a single point on those. RPBE has no dispersion term, so can put a state that dispersion binds, as it does a large adsorbed molecule, far too high. This sort missed our check against the temperatures at which chlorosilanes and TiCl₄ begin to etch fluoride powders, which tests only an order. Over 17 cases, the energy of an atom's whole removal from one flat face in r²SCAN+rVV10 put 28 of 38 like pairs (74%) in the measured order, where the mark was 75% and chance gives 50%. Those cases rest on seven slabs, and no other ligand or sort of surface was tested. With two or more ligands on the atom, one search alone can miss a far lower form. "], "members": [{"member": "1", "note": "[Ca with 1 acac] → [vacancy] + CaF(acac).", "r²SCAN+rVV10": 5.45, "HSE06-D3(BJ)": 5.45, "rev-vdW-DF2": 4.84, "RPBE": 3.23, "ωB97M-V": 5.52}, {"member": "2", "note": "[Ca with 2 acac] → [vacancy] + Ca(acac)₂. Its own record lists a doubt.", "r²SCAN+rVV10": 4.53, "HSE06-D3(BJ)": 4.58, "rev-vdW-DF2": 3.86, "RPBE": 1.49, "ωB97M-V": 4.61}], "agreement": {"margin": 0.03, "all methods but RPBE": {"on_each_member's_sign": {"agree": 2, "disagree": 0}, "on_each_pair's_order": {"agree": 1, "disagree": 0}}, "all methods": {"on_each_member's_sign": {"agree": 2, "disagree": 0}, "on_each_pair's_order": {"agree": 1, "disagree": 0}}, "HSE06-D3(BJ) against r²SCAN+rVV10": {"on_each_member's_sign": {"agree": 2, "disagree": 0}, "on_each_pair's_order": {"agree": 1, "disagree": 0}, "mean_difference": 0.025, "mean_absolute_difference_as_percent_of_the_mean_size": 0.5, "mean_absolute_difference_in_changes_between_members_as_percent_of_their_mean_size": 5.4}, "rev-vdW-DF2 against r²SCAN+rVV10": {"on_each_member's_sign": {"agree": 2, "disagree": 0}, "on_each_pair's_order": {"agree": 1, "disagree": 0}, "mean_difference": -0.64, "mean_absolute_difference_as_percent_of_the_mean_size": 12.8, "mean_absolute_difference_in_changes_between_members_as_percent_of_their_mean_size": 6.5}, "ωB97M-V against r²SCAN+rVV10": {"on_each_member's_sign": {"agree": 2, "disagree": 0}, "on_each_pair's_order": {"agree": 1, "disagree": 0}, "mean_difference": 0.075, "mean_absolute_difference_as_percent_of_the_mean_size": 1.5, "mean_absolute_difference_in_changes_between_members_as_percent_of_their_mean_size": 1.1}, "RPBE against r²SCAN+rVV10": {"on_each_member's_sign": {"agree": 2, "disagree": 0}, "on_each_pair's_order": {"agree": 1, "disagree": 0}, "mean_difference": -2.63, "mean_absolute_difference_as_percent_of_the_mean_size": 52.7, "mean_absolute_difference_in_changes_between_members_as_percent_of_their_mean_size": 89.1}}}, {"quantity": "the energy of the whole removal from this site, in eV", "methods_and_checks": ["A model of a step in thermal atomic layer etching. Materials and reagents are varied systematically, so this pair needn't be a known or workable etch. Each value is the energy of its equation's right side less the left, so a large positive one is a very unfavourable step. What isn't in square brackets is a gas. Each gas is the one written molecule, though some would condense or form dimers, as those of Al and Ga do strongly. Plane-wave PAW DFT, with no zero-point terms. Learned potentials proposed the structures, r²SCAN+rVV10 converged them, and any other method is a single point on those. RPBE has no dispersion term, so can put a state that dispersion binds, as it does a large adsorbed molecule, far too high. This sort missed our check against the temperatures at which chlorosilanes and TiCl₄ begin to etch fluoride powders, which tests only an order. Over 17 cases, the energy of an atom's whole removal from one flat face in r²SCAN+rVV10 put 28 of 38 like pairs (74%) in the measured order, where the mark was 75% and chance gives 50%. Those cases rest on seven slabs, and no other ligand or sort of surface was tested. With two or more ligands on the atom, one search alone can miss a far lower form. "], "members": [{"member": "1", "note": "[surface] + Hacac → [vacancy] + CaF(acac) + HF.", "r²SCAN+rVV10": 5.94, "HSE06-D3(BJ)": 5.78, "rev-vdW-DF2": 5.41, "RPBE": 4.28, "ωB97M-V": 5.95}, {"member": "2", "note": "[surface] + 2 Hacac → [vacancy] + Ca(acac)₂ + 2 HF. Its own record lists a doubt.", "r²SCAN+rVV10": 5.39, "HSE06-D3(BJ)": 5.19, "rev-vdW-DF2": 4.93, "RPBE": 3.87, "ωB97M-V": 5.33}], "agreement": {"margin": 0.03, "all methods but RPBE": {"on_each_member's_sign": {"agree": 2, "disagree": 0}, "on_each_pair's_order": {"agree": 1, "disagree": 0}}, "all methods": {"on_each_member's_sign": {"agree": 2, "disagree": 0}, "on_each_pair's_order": {"agree": 1, "disagree": 0}}, "HSE06-D3(BJ) against r²SCAN+rVV10": {"on_each_member's_sign": {"agree": 2, "disagree": 0}, "on_each_pair's_order": {"agree": 1, "disagree": 0}, "mean_difference": -0.18, "mean_absolute_difference_as_percent_of_the_mean_size": 3.2, "mean_absolute_difference_in_changes_between_members_as_percent_of_their_mean_size": 7.3}, "rev-vdW-DF2 against r²SCAN+rVV10": {"on_each_member's_sign": {"agree": 2, "disagree": 0}, "on_each_pair's_order": {"agree": 1, "disagree": 0}, "mean_difference": -0.495, "mean_absolute_difference_as_percent_of_the_mean_size": 8.7, "mean_absolute_difference_in_changes_between_members_as_percent_of_their_mean_size": 12.7}, "ωB97M-V against r²SCAN+rVV10": {"on_each_member's_sign": {"agree": 2, "disagree": 0}, "on_each_pair's_order": {"agree": 1, "disagree": 0}, "mean_difference": -0.025, "mean_absolute_difference_as_percent_of_the_mean_size": 0.6, "mean_absolute_difference_in_changes_between_members_as_percent_of_their_mean_size": 12.7}, "RPBE against r²SCAN+rVV10": {"on_each_member's_sign": {"agree": 2, "disagree": 0}, "on_each_pair's_order": {"agree": 1, "disagree": 0}, "mean_difference": -1.59, "mean_absolute_difference_as_percent_of_the_mean_size": 28.1, "mean_absolute_difference_in_changes_between_members_as_percent_of_their_mean_size": 25.5}}}, {"quantity": "the energy of the whole removal from the bulk crystal, in eV", "methods_and_checks": ["A model of a step in thermal atomic layer etching. Materials and reagents are varied systematically, so this pair needn't be a known or workable etch. Each value is the energy of its equation's right side less the left, so a large positive one is a very unfavourable step. What isn't in square brackets is a gas. Each gas is the one written molecule, though some would condense or form dimers, as those of Al and Ga do strongly. Plane-wave PAW DFT, with no zero-point terms. Learned potentials proposed the structures, r²SCAN+rVV10 converged them, and any other method is a single point on those. RPBE has no dispersion term, so can put a state that dispersion binds, as it does a large adsorbed molecule, far too high. This sort missed our check against the temperatures at which chlorosilanes and TiCl₄ begin to etch fluoride powders, which tests only an order. Over 17 cases, the energy of an atom's whole removal from one flat face in r²SCAN+rVV10 put 28 of 38 like pairs (74%) in the measured order, where the mark was 75% and chance gives 50%. Those cases rest on seven slabs, and no other ligand or sort of surface was tested. With two or more ligands on the atom, one search alone can miss a far lower form. "], "members": [{"member": "1", "note": "[Ca's share of the crystal] + Hacac → CaF(acac) + HF.", "r²SCAN+rVV10": 4.01, "HSE06-D3(BJ)": 3.9, "rev-vdW-DF2": 3.61, "RPBE": 2.73, "ωB97M-V": 3.89}, {"member": "2", "note": "[Ca's share of the crystal] + 2 Hacac → Ca(acac)₂ + 2 HF. Its own record lists a doubt.", "r²SCAN+rVV10": 3.45, "HSE06-D3(BJ)": 3.3, "rev-vdW-DF2": 3.13, "RPBE": 2.32, "ωB97M-V": 3.27}], "agreement": {"margin": 0.03, "all methods but RPBE": {"on_each_member's_sign": {"agree": 2, "disagree": 0}, "on_each_pair's_order": {"agree": 1, "disagree": 0}}, "all methods": {"on_each_member's_sign": {"agree": 2, "disagree": 0}, "on_each_pair's_order": {"agree": 1, "disagree": 0}}, "HSE06-D3(BJ) against r²SCAN+rVV10": {"on_each_member's_sign": {"agree": 2, "disagree": 0}, "on_each_pair's_order": {"agree": 1, "disagree": 0}, "mean_difference": -0.13, "mean_absolute_difference_as_percent_of_the_mean_size": 3.5, "mean_absolute_difference_in_changes_between_members_as_percent_of_their_mean_size": 7.1}, "rev-vdW-DF2 against r²SCAN+rVV10": {"on_each_member's_sign": {"agree": 2, "disagree": 0}, "on_each_pair's_order": {"agree": 1, "disagree": 0}, "mean_difference": -0.36, "mean_absolute_difference_as_percent_of_the_mean_size": 9.7, "mean_absolute_difference_in_changes_between_members_as_percent_of_their_mean_size": 14.3}, "ωB97M-V against r²SCAN+rVV10": {"on_each_member's_sign": {"agree": 2, "disagree": 0}, "on_each_pair's_order": {"agree": 1, "disagree": 0}, "mean_difference": -0.15, "mean_absolute_difference_as_percent_of_the_mean_size": 4.0, "mean_absolute_difference_in_changes_between_members_as_percent_of_their_mean_size": 10.7}, "RPBE against r²SCAN+rVV10": {"on_each_member's_sign": {"agree": 2, "disagree": 0}, "on_each_pair's_order": {"agree": 1, "disagree": 0}, "mean_difference": -1.21, "mean_absolute_difference_as_percent_of_the_mean_size": 32.3, "mean_absolute_difference_in_changes_between_members_as_percent_of_their_mean_size": 26.8}}}, {"quantity": "the energy to take up the last ligand from another reagent, in eV", "methods_and_checks": ["A model of a step in thermal atomic layer etching. Materials and reagents are varied systematically, so this pair needn't be a known or workable etch. Each value is the energy of its equation's right side less the left, so a large positive one is a very unfavourable step. What isn't in square brackets is a gas. Each gas is the one written molecule, though some would condense or form dimers, as those of Al and Ga do strongly. Plane-wave PAW DFT, with no zero-point terms. Learned potentials proposed the structures, r²SCAN+rVV10 converged them, and any other method is a single point on those. RPBE has no dispersion term, so can put a state that dispersion binds, as it does a large adsorbed molecule, far too high. This sort missed our check against the temperatures at which chlorosilanes and TiCl₄ begin to etch fluoride powders, which tests only an order. Over 17 cases, the energy of an atom's whole removal from one flat face in r²SCAN+rVV10 put 28 of 38 like pairs (74%) in the measured order, where the mark was 75% and chance gives 50%. Those cases rest on seven slabs, and no other ligand or sort of surface was tested. With two or more ligands on the atom, one search alone can miss a far lower form. "], "members": [{"member": "1", "note": "[surface] + Sn(acac)₂ → [Ca with 1 acac] + SnF(acac).", "r²SCAN+rVV10": 0.27, "HSE06-D3(BJ)": 0.1, "rev-vdW-DF2": 0.31, "RPBE": 0.49, "ωB97M-V": 0.28}, {"member": "2", "note": "[Ca with 1 acac] + Sn(acac)₂ → [Ca with 2 acac] + SnF(acac). Its own record lists a doubt.", "r²SCAN+rVV10": 0.13, "HSE06-D3(BJ)": 0.05, "rev-vdW-DF2": 0.24, "RPBE": 0.76, "ωB97M-V": 0.14}], "agreement": {"margin": 0.03, "all methods but RPBE": {"on_each_member's_sign": {"agree": 2, "disagree": 0}, "on_each_pair's_order": {"agree": 1, "disagree": 0}}, "all methods": {"on_each_member's_sign": {"agree": 2, "disagree": 0}, "on_each_pair's_order": {"agree": 0, "disagree": 1}}, "HSE06-D3(BJ) against r²SCAN+rVV10": {"on_each_member's_sign": {"agree": 2, "disagree": 0}, "on_each_pair's_order": {"agree": 1, "disagree": 0}, "mean_difference": -0.125, "mean_absolute_difference_as_percent_of_the_mean_size": 62.5, "mean_absolute_difference_in_changes_between_members_as_percent_of_their_mean_size": 64.3}, "rev-vdW-DF2 against r²SCAN+rVV10": {"on_each_member's_sign": {"agree": 2, "disagree": 0}, "on_each_pair's_order": {"agree": 1, "disagree": 0}, "mean_difference": 0.075, "mean_absolute_difference_as_percent_of_the_mean_size": 37.5, "mean_absolute_difference_in_changes_between_members_as_percent_of_their_mean_size": 50.0}, "ωB97M-V against r²SCAN+rVV10": {"on_each_member's_sign": {"agree": 2, "disagree": 0}, "on_each_pair's_order": {"agree": 1, "disagree": 0}, "mean_difference": 0.01, "mean_absolute_difference_as_percent_of_the_mean_size": 5.0, "mean_absolute_difference_in_changes_between_members_as_percent_of_their_mean_size": 0.0}, "RPBE against r²SCAN+rVV10": {"on_each_member's_sign": {"agree": 2, "disagree": 0}, "on_each_pair's_order": {"agree": 0, "disagree": 1}, "mean_difference": 0.425, "mean_absolute_difference_as_percent_of_the_mean_size": 212.5, "mean_absolute_difference_in_changes_between_members_as_percent_of_their_mean_size": 292.9}}}, {"quantity": "the energy of the whole removal from this site by that reagent, in eV", "methods_and_checks": ["A model of a step in thermal atomic layer etching. Materials and reagents are varied systematically, so this pair needn't be a known or workable etch. Each value is the energy of its equation's right side less the left, so a large positive one is a very unfavourable step. What isn't in square brackets is a gas. Each gas is the one written molecule, though some would condense or form dimers, as those of Al and Ga do strongly. Plane-wave PAW DFT, with no zero-point terms. Learned potentials proposed the structures, r²SCAN+rVV10 converged them, and any other method is a single point on those. RPBE has no dispersion term, so can put a state that dispersion binds, as it does a large adsorbed molecule, far too high. This sort missed our check against the temperatures at which chlorosilanes and TiCl₄ begin to etch fluoride powders, which tests only an order. Over 17 cases, the energy of an atom's whole removal from one flat face in r²SCAN+rVV10 put 28 of 38 like pairs (74%) in the measured order, where the mark was 75% and chance gives 50%. Those cases rest on seven slabs, and no other ligand or sort of surface was tested. With two or more ligands on the atom, one search alone can miss a far lower form. "], "members": [{"member": "1", "note": "[surface] + Sn(acac)₂ → [vacancy] + CaF(acac) + SnF(acac).", "r²SCAN+rVV10": 5.72, "HSE06-D3(BJ)": 5.56, "rev-vdW-DF2": 5.14, "RPBE": 3.71, "ωB97M-V": 5.8}, {"member": "2", "note": "[surface] + 2 Sn(acac)₂ → [vacancy] + Ca(acac)₂ + 2 SnF(acac). Its own record lists a doubt.", "r²SCAN+rVV10": 4.93, "HSE06-D3(BJ)": 4.73, "rev-vdW-DF2": 4.4, "RPBE": 2.74, "ωB97M-V": 5.03}], "agreement": {"margin": 0.03, "all methods but RPBE": {"on_each_member's_sign": {"agree": 2, "disagree": 0}, "on_each_pair's_order": {"agree": 1, "disagree": 0}}, "all methods": {"on_each_member's_sign": {"agree": 2, "disagree": 0}, "on_each_pair's_order": {"agree": 1, "disagree": 0}}, "HSE06-D3(BJ) against r²SCAN+rVV10": {"on_each_member's_sign": {"agree": 2, "disagree": 0}, "on_each_pair's_order": {"agree": 1, "disagree": 0}, "mean_difference": -0.18, "mean_absolute_difference_as_percent_of_the_mean_size": 3.4, "mean_absolute_difference_in_changes_between_members_as_percent_of_their_mean_size": 5.1}, "rev-vdW-DF2 against r²SCAN+rVV10": {"on_each_member's_sign": {"agree": 2, "disagree": 0}, "on_each_pair's_order": {"agree": 1, "disagree": 0}, "mean_difference": -0.555, "mean_absolute_difference_as_percent_of_the_mean_size": 10.4, "mean_absolute_difference_in_changes_between_members_as_percent_of_their_mean_size": 6.3}, "ωB97M-V against r²SCAN+rVV10": {"on_each_member's_sign": {"agree": 2, "disagree": 0}, "on_each_pair's_order": {"agree": 1, "disagree": 0}, "mean_difference": 0.09, "mean_absolute_difference_as_percent_of_the_mean_size": 1.7, "mean_absolute_difference_in_changes_between_members_as_percent_of_their_mean_size": 2.5}, "RPBE against r²SCAN+rVV10": {"on_each_member's_sign": {"agree": 2, "disagree": 0}, "on_each_pair's_order": {"agree": 1, "disagree": 0}, "mean_difference": -2.1, "mean_absolute_difference_as_percent_of_the_mean_size": 39.4, "mean_absolute_difference_in_changes_between_members_as_percent_of_their_mean_size": 22.8}}}]}